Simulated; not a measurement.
{"formula": "K2CaH4", "space_group": "I4/mmm", "property": "refractive index and optical absorption", "method": {"name": "r²SCAN by independent particles, moved to HSE06's gap, without excitons, local fields, phonons or spin–orbit coupling", "program": "dft", "known_error": "In our tests on 54 crystals with direct gaps over 1.2 eV, it missed the refractive index measured below the gap by 3% on average, while Abbe numbers were about a quarter too high, and absorption near the edge was often only half the measured."}, "notes": ["Coordinates of k are in the reciprocal axes of the conventional cell.", "The remaining notes are on the crystal's structure and ground state.", "The gap in r²SCAN is typically 20 to 30% too narrow, by our tests."], "values": {"refractive_index_at_long_wavelengths": 1.62, "electronic_permittivity": 2.62, "refractive_index_at_589_nm": 1.66, "refractive_index_at_589_nm_by_polarisation": {"across c": 1.67, "along c": 1.65}, "birefringence_at_long_wavelengths": 0.012, "birefringence_at_589_nm": 0.016, "abbe_number": 20, "onset_of_direct_absorption_at_1_per_μm_eV": 4.64, "onset_above_band_gap_eV": 0.08, "onset_of_direct_absorption_at_10_per_μm_eV": 4.69, "direct_absorption_at_589_nm_per_μm": 0, "efficiency_of_an_ideal_solar_cell_0.5_μm_thick_by_direct_absorption_percent": 0.0}, "structure": {"cell": {"a": 4.4, "c": 14.154}, "sites": [["K", "4e", 0, 0, 0.3515], ["Ca", "2a", 0, 0, 0], ["H", "4c", 0, 0.5, 0], ["H", "4e", 0, 0, 0.1616]], "relaxed_in": "r²SCAN", "starting_structure": "a calculated one, made by putting other elements into a structure from the Materials Project or the Crystallography Open Database and relaxing it with the learned potential PET-OMat"}, "ground_state": {"method": "r²SCAN", "program": "dft", "energy_above_hull_meV_per_atom": 28, "magnetic_order": "none"}, "notes_on_the_results": {"notes": ["Every transition is moved up by 0.70 eV, which makes the least direct gap 4.63 eV, as in HSE06. The band gap in HSE06 is 4.56 eV, and without phonons nothing is absorbed between the two.", "The transition across r²SCAN's least direct gap, at the zone-boundary point k = (0.5, 0.5, 0), is weak: its Kane energy 2|p|²/m is 0.21 eV, as a mean over polarisations (0.00 across c and 0.62 along c). The first transition at that point whose mean Kane energy is 1 eV or more lies 0.41 eV higher. But absorption is strong just above that gap, so the transition across the least direct gap doesn't describe the edge.", "The polarisations' onsets lie close together: their spread, from where one reaches 1 per μm to where all do, is 0.01 eV.", "Up to 12 eV, the mean ε₂, smoothed by 0.1 eV, has 5 peaks, of which the lowest in energy and the most prominent are 2.8 at 5.5 eV, 3.1 at 6.6 eV, 5.4 at 8.4 eV and 1.0 at 11.4 eV.", "The onsets share the error of HSE06's gap. In our tests on crystals other than halides to which it gave 4 to 6 eV, HSE06 missed 14 measured band gaps by 0.4 eV on average, nearly always too narrow, and 28 edges of absorption by as much, either way."]}, "run_times": {"this_property": ["HSE06 single point with band energies (7 atoms, 75 k-points, bands at 8 k-points): 17 s on 16 vCPUs (Intel Xeon).", "r²SCAN single point with independent-particle optics (7 atoms, 147 k-points, 49 bands, k·p interpolation between the k-points): 24 s on 4 vCPUs (Intel Xeon).", "r²SCAN single point with independent-particle optics (7 atoms, 147 k-points, 1 k-point for the optics, 20 empty bands): 6 s on 4 vCPUs (Intel Xeon).", "Together these used 6.5 vCPU-minutes."]}}